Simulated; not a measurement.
{"formula": "NaBiWTeO8", "space_group": "I-4", "property": "band gap", "method": {"name": "HSE06, without phonons or spin–orbit coupling, but for the values that name the coupling", "program": "dft"}, "notes": ["The change that spin–orbit coupling makes to the gap is from HSE06 made self-consistent with it.", "Coordinates of k are in the reciprocal axes of the conventional cell."], "values": {"band_gap_eV": 4.37, "gap_type": "direct", "valence_top_at": "zone-boundary point k = (0.5, 0, 0.5)", "conduction_bottom_at": "zone-boundary point k = (0.5, 0, 0.5)", "least_direct_gap_eV": 4.37, "band_gap_with_spin_orbit_eV": 3.95, "gap_type_with_spin_orbit": "indirect", "least_direct_gap_with_spin_orbit_eV": 4.09}, "structure": {"cell": {"a": 5.3, "c": 11.414}, "sites": [["Na", "2a", 0, 0, 0], ["Bi", "2c", 0, 0.5, 0.25], ["W", "2b", 0, 0, 0.5], ["Te", "2d", 0, 0.5, 0.75], ["O", "8g", 0.1501, 0.238, 0.413], ["O", "8g", 0.1637, 0.742, 0.8355]], "relaxed_in": "r²SCAN", "starting_structure": "a calculated one from the Open Quantum Materials Database"}, "ground_state": {"method": "r²SCAN", "program": "dft", "energy_above_hull_meV_per_atom": 36, "band_gap_eV": 3.42, "band_gap_with_spin_orbit_eV": 3.11, "magnetic_order": "none"}, "notes_on_the_results": {"on_the_method": {"known_error": "In our tests on 35 oxides of early transition metals to which it gave over 4 eV, HSE06's gap was always wider than the measured one, mostly an edge of absorption, by 1.0 eV on average."}}, "run_times": {"this_property": ["HSE06 single point with band energies, 2 runs (12 atoms, 32 k-points, bands at 3 k-points): 15 to 21 s each on 16 vCPUs (Intel Xeon).", "HSE06+SOC single point with band energies (12 atoms, 32 k-points, bands at 3 k-points): 2.1 min on 16 vCPUs (Intel Xeon).", "Together these used 43 vCPU-minutes."]}}